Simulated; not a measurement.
{"formula": "Sr2MgSi2O7", "space_group": "P-42_1m", "property": "the gap in a hybrid made for molecules, with unscreened exchange at long range", "method": {"name": "a long-range corrected hybrid, starting from the crystal as relaxed in r²SCAN", "program": "dft", "settings": {"hybrid": "CAM-B3LYP"}, "run_in": "CAM-B3LYP", "as_run": ["The DFT code calculated the crystal as relaxed in r²SCAN, with no atom moved, in CAM-B3LYP, which has 19% exact exchange at short range and 65% at long range, with parameters fitted to molecules."], "in_general": "CAM-B3LYP (Yanai et al., 2004) and LC-ωPBE (Vydrov and Scuseria, 2006) lack a crystal's screening. Spin–orbit coupling and zero-point motion are left out. Allowing for those, in our tests CAM-B3LYP's gaps were 1 to 3 eV too wide in semiconductors and main-group oxides, and LC-ωPBE's 4 to 5, reaching 5 and 7 with partly filled d shells. CAM-B3LYP was within about 1 eV in alkali halides and alkaline-earth fluorides. The DFT code gives the levels and the moments. Our own scripts find the band edges, taking levels between the k-mesh's points from a like hybrid of shorter range."}, "notes": ["The DFT code calculated the crystal as relaxed in r²SCAN, with no atom moved, in CAM-B3LYP, which has 19% exact exchange at short range and 65% at long range, with parameters fitted to molecules."], "structure": {"cell": {"a": 8.013, "c": 5.163}, "sites": [["Sr", "4e", 0.1653, 0.6653, 0.492], ["Mg", "2a", 0, 0, 0], ["Si", "4e", 0.3613, 0.8613, 0.0561], ["O", "2c", 0, 0.5, 0.8369], ["O", "4e", 0.3601, 0.8601, 0.7454], ["O", "8f", 0.0794, 0.1899, 0.8019]], "relaxed_in": "r²SCAN", "starting_structure": "a measured one from the Crystallography Open Database"}, "values": {"band_gap_by_CAM-B3LYP_in_eV": 9.5}, "notes_on_the_results": {"notes": ["Band gap (CAM-B3LYP): 9.50 eV, indirect, from Z to Γ. The least direct gap is 9.82 eV, at Γ. r²SCAN's own gap is 5.26 eV, and its least direct gap is 5.54 eV."]}, "run_times": {"this_calculation": ["CAM-B3LYP single point (24 atoms, 16 k-points): 30 s on 16 vCPUs (AMD EPYC)."]}}